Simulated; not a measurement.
{"formula": "C12H11N2O8V", "space_group": "P2_1/m", "property": "refractive index and optical absorption", "method": {"name": "r²SCAN+rVV10 by independent particles, moved to HSE06's gap, without excitons, local fields, phonons or spin–orbit coupling", "program": "dft", "known_error": "In our tests on three crystals of molecules or rare-gas atoms the refractive index was 6 to 9% too high, partly because their relaxed cells are denser than the measured ones."}, "notes": ["The onsets rest on HSE06's gap, which is too narrow in such crystals, and leave out excitons, which lower a real edge and so take back much of that error, or reverse it. In our two tests, that gap lay 0.3 and 0.4 eV above the measured edge of absorption.", "Coordinates of k are in the reciprocal axes of the conventional cell.", "The remaining notes are on the crystal's structure and ground state.", "In a crystal of molecules, the gap in r²SCAN+rVV10 was typically 35 to 45% narrower than by G₀W₀ in our tests."], "structure": {"cell": {"a": 7.766, "b": 6.222, "c": 13.812, "beta": 94.77}, "sites": [["N", "2e", 0.128, 0.25, 0.1122], ["N", "2e", 0.6703, 0.25, 0.6204], ["H", "2e", 0.0227, 0.25, 0.4452], ["H", "2e", 0.1003, 0.25, 0.6256], ["H", "2e", 0.197, 0.25, 0.8773], ["H", "2e", 0.4333, 0.25, 0.4275], ["H", "2e", 0.5041, 0.25, 0.9512], ["H", "2e", 0.5586, 0.25, 0.1326], ["H", "2e", 0.571, 0.25, 0.6687], ["H", "2e", 0.7153, 0.25, 0.3817], ["H", "2e", 0.859, 0.25, 0.7355], ["H", "4f", 0.356, 0.1268, 0.7474], ["V", "2e", 0.9224, 0.25, 0.2008], ["C", "2e", 0.0948, 0.25, 0.0164], ["C", "2e", 0.2274, 0.25, 0.9551], ["C", "2e", 0.2884, 0.25, 0.1533], ["C", "2e", 0.2888, 0.25, 0.2611], ["C", "2e", 0.397, 0.25, 0.997], ["C", "2e", 0.4288, 0.25, 0.0978], ["C", "2e", 0.6238, 0.25, 0.5243], ["C", "2e", 0.7518, 0.25, 0.459], ["C", "2e", 0.8373, 0.25, 0.6569], ["C", "2e", 0.9037, 0.25, 0.9895], ["C", "2e", 0.9227, 0.25, 0.4955], ["C", "2e", 0.9674, 0.25, 0.5957], ["O", "2e", 0.136, 0.25, 0.2911], ["O", "2e", 0.4249, 0.25, 0.3139], ["O", "2e", 0.4346, 0.25, 0.7493], ["O", "2e", 0.4561, 0.25, 0.5006], ["O", "2e", 0.8169, 0.25, 0.0666], ["O", "2e", 0.8397, 0.25, 0.9059], ["O", "4f", 0.1695, 0.5364, 0.7605]], "relaxed_in": "r²SCAN+rVV10", "starting_structure": "a measured one from the Crystallography Open Database"}, "values": {"refractive_index_at_long_wavelengths": 1.82, "electronic_permittivity": 3.3, "refractive_index_at_589_nm": 1.87, "refractive_index_at_589_nm_by_polarisation": {"along b": 1.65, "at 34° from c": 1.95, "at 39° from a": 1.99}, "birefringence_at_long_wavelengths": 0.301, "birefringence_at_589_nm": 0.345, "abbe_number": 20, "onset_of_direct_absorption_at_1_per_μm_eV": 4.08, "onset_above_band_gap_eV": 0.88, "onset_of_direct_absorption_at_10_per_μm_eV": 4.43, "direct_absorption_at_589_nm_per_μm": 0, "efficiency_of_an_ideal_solar_cell_0.5_μm_thick_by_direct_absorption_percent": 0.1}, "ground_state": {"method": "r²SCAN+rVV10", "program": "dft", "energy_above_hull_meV_per_atom": 186, "magnetic_order": "none"}, "notes_on_the_results": {"notes": ["Every transition is moved up by 0.81 eV, which makes the least direct gap 3.33 eV, as in HSE06. The band gap in HSE06 is 3.20 eV, and without phonons nothing is absorbed between the two.", "The transition across r²SCAN+rVV10's least direct gap, at the zone-boundary point k = (0, 0, 0.5), is forbidden or nearly so: its Kane energy 2|p|²/m is under 0.01 eV. The first transition at that point whose mean Kane energy is 1 eV or more lies 1.53 eV higher.", "Direct absorption that is under 1 per μm, but can still matter in a thick piece, begins at the least direct gap of 3.33 eV.", "Some polarisation reaches 1 per μm at 4.04 eV, and at 4.17 eV all of them do, a spread of 0.13 eV. The first polarisation lies at 45° from a and the last at 17° from a, 62° apart.", "Up to 10 eV, the mean ε₂, smoothed by 0.1 eV, has 5 peaks, of which the lowest in energy and the most prominent are 4.4 at 5.4 eV, 4.3 at 5.9 eV, 2.5 at 7.7 eV and 1.4 at 9.2 eV.", "Sunlight (AM1.5G) offers 1.1 mA/cm² above the band gap of 3.20 eV, of which a film 500 nm thick on a mirror, with no reflection at its front, absorbs 0.0 by direct transitions. With only the radiative loss of a perfect absorber with that gap, a film's efficiency would be 0.1%."]}, "run_times": {"this_property": ["HSE06 single point with band energies (68 atoms, 18 k-points, bands at 6 k-points): 34 s on 32 vCPUs (AMD EPYC).", "r²SCAN+rVV10 single point with independent-particle optics (68 atoms, 24 k-points, 302 bands, k·p interpolation between the k-points): 65 s on 16 vCPUs (AMD EPYC).", "r²SCAN+rVV10 single point with independent-particle optics (68 atoms, 24 k-points, 1 k-point for the optics, 105 empty bands): 38 s on 16 vCPUs (AMD EPYC).", "Together these used 46 vCPU-minutes."]}}